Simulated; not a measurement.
{"formula": "NaCoInF6", "space_group": "P-31c", "property": "refractive index and optical absorption", "method": {"name": "r²SCAN+U by independent particles, moved to HSE06's gap, without excitons, local fields, phonons or spin–orbit coupling", "program": "dft", "known_error": "We have no test on magnets, and in our tests on 54 other crystals with direct gaps over 1.2 eV, it missed the refractive index measured below the gap by 3% on average."}, "notes": ["In a magnet one shift for all transitions is crude, and those within an ion's own shell, which colour many such crystals, are missing.", "Spin–orbit coupling, which is left out, may change the gap and this spectrum.", "The onsets share the error of HSE06's gap. In our tests on 44 magnetic insulators of 3d metals, HSE06 missed the measured gap, mostly an edge of absorption, by 0.7 eV on average, and was usually too wide.", "The remaining notes are on the crystal's structure and ground state.", "In our tests on five chlorides and bromides, the gap in r²SCAN with a U was up to 1.5 eV too narrow. We have tested no fluoride, whose gap may be several eV too narrow.", "r²SCAN+U can choose the wrong magnetic order, or give one to a crystal that really has none."], "caution": "The crystal's structure or ground state is in some doubt; see the notes after the results.", "values": {"refractive_index_at_long_wavelengths": 1.46, "electronic_permittivity": 2.14, "refractive_index_at_589_nm": 1.47, "refractive_index_at_589_nm_by_polarisation": {"across c": 1.49, "along c": 1.44}, "birefringence_at_long_wavelengths": 0.039, "birefringence_at_589_nm": 0.041, "abbe_number": 68, "onset_of_direct_absorption_at_1_per_μm_eV": 5.87, "onset_above_band_gap_eV": 1.49, "onset_of_direct_absorption_at_10_per_μm_eV": 7.51, "direct_absorption_at_589_nm_per_μm": 0, "efficiency_of_an_ideal_solar_cell_0.5_μm_thick_by_direct_absorption_percent": 0.0}, "structure": {"cell": {"a": 5.474, "c": 9.407}, "sites": [["Na", "2b", 0, 0, 0], ["Co", "2c", "1/3", "2/3", 0.25], ["In", "2d", "2/3", "1/3", 0.25], ["F", "12i", 0.0051, 0.356, 0.1366]], "relaxed_in": "r²SCAN+U (U = 2.3 eV on Co)", "starting_structure": "a calculated one from the Alexandria database"}, "ground_state": {"method": "r²SCAN+U", "program": "dft", "energy_above_hull_meV_per_atom": 23, "magnetic_order": "ferromagnetic", "kind_of_order_is_decided_in_this_method": false}, "notes_on_the_results": {"notes": ["Every transition is moved up by 0.86 eV, which makes the least direct gap 4.42 eV, as in HSE06. The band gap in HSE06 is 4.38 eV, and without a phonon or the flip of a spin nothing is absorbed between the two.", "The transition across r²SCAN+U's least direct gap, at Γ, is forbidden or nearly so: its Kane energy 2|p|²/m is under 0.01 eV. The first transition at that point whose mean Kane energy is 1 eV or more lies 2.45 eV higher.", "Direct absorption that is under 1 per μm, but can still matter in a thick piece, begins at the least direct gap of 4.42 eV.", "Some polarisation reaches 1 per μm at 5.76 eV, and at 6.83 eV all of them do, a spread of 1.06 eV. By axis, it is first reached at 5.76 eV across c and 6.83 eV along c. In between, the strongest absorption falls back to 1.4 per μm, at 6.18 eV.", "Up to 11 eV, the mean ε₂, smoothed by 0.1 eV, has a peak of 1.6 at 9.3 eV.", "The remaining notes are on the crystal's structure and ground state.", "The magnetic order is undecided, since the lowest states are too close to rank with confidence."]}, "run_times": {"this_property": ["HSE06 single point (18 atoms, 32 k-points, spin-polarised): 19 s on 16 vCPUs (AMD EPYC).", "r²SCAN+U single point with independent-particle optics (18 atoms, 196 k-points, 148 bands, k·p interpolation between the k-points, spin-polarised): 73 s on 16 vCPUs (Intel Xeon).", "r²SCAN+U single point with independent-particle optics (18 atoms, 196 k-points, 1 k-point for the optics, 41 empty bands, spin-polarised): 16 s on 16 vCPUs (AMD EPYC).", "Together these used 29 vCPU-minutes."]}}